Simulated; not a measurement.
{"formula": "Mg(IO3)2·4H2O", "space_group": "P2_1/c", "property": "Bader charges", "method": {"name": "r²SCAN+rVV10, with Bader's analysis of the density", "program": "our DFT code", "known_error": "In our tests on over 100 crystals, our DFT code's and VASP's mean charges of an element differed by 0.01 e in the median, and by about 0.3 e at most, in perchlorates, where our DFT code's match a calculation with all the electrons."}, "notes": ["Sites are numbered by element in the order of the structure's list, and are given only where an element's atoms differ by 0.05 e or more.", "A Bader charge is not an oxidation state: in a salt it's usually smaller, and in an alloy it also counts how the atoms share the space.", "Our own script averages the atoms' charges, and gives any maximum of the density on a bond between two like atoms of a non-metal or metalloid to those atoms.", "The values leave out spin–orbit coupling.", "The remaining notes are on the crystal's structure and ground state.", "In a crystal of molecules, the gap in r²SCAN+rVV10 was typically 35 to 45% narrower than by G₀W₀ in our tests."], "values": {"mean_charges_e": {"Mg": 1.78, "H": 0.64, "I": 2.69, "O": -1.23}, "charges_of_unlike_sites_e": {"O1": -1.32, "O2": -1.21, "O3": -1.31, "O4": -1.15, "O5": -1.15}, "mean_basin_volumes_Å3": {"Mg": 4.6, "H": 1.6, "I": 17.7, "O": 16.5}}, "structure": {"cell": {"a": 8.262, "b": 6.383, "c": 8.411, "beta": 100.2}, "sites": [["Mg", "2a", 0, 0, 0], ["H", "4e", 0.0089, 0.1176, 0.3132], ["H", "4e", 0.1572, -0.0043, 0.7585], ["H", "4e", 0.2662, 0.6182, 0.7255], ["H", "4e", 0.2765, 0.7261, 0.5567], ["I", "4e", 0.3413, 0.1842, 0.5346], ["O", "4e", 0.064, 0.5795, 0.2881], ["O", "4e", 0.1193, 0.2162, 0.485], ["O", "4e", 0.2343, 0.6039, 0.6081], ["O", "4e", 0.3432, 0.5748, 0.9412], ["O", "4e", 0.3542, 0.1086, 0.7438]], "relaxed_in": "r²SCAN+rVV10", "starting_structure": "a calculated one from the Materials Project"}, "ground_state": {"method": "r²SCAN+rVV10", "program": "our DFT code", "energy_above_hull_meV_per_atom": 1, "magnetic_order": "none"}, "run_times": {"this_property": ["Our DFT code, r²SCAN+rVV10 single point with Bader charges (42 atoms, 90 k-points): 30 s on 16 vCPUs (Intel Xeon)."]}}